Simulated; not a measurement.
{"what": "The passage of one Hf atom through monolayer 1T-ZrS₂ with one S vacancy in the upper face.", "series": ["Metals through monolayer 1T-ZrS₂ with one S vacancy in the upper face (the metal changes)", "Hf through openings in monolayer 1T-ZrS₂ (the opening changes)", "Hf through sheets with one chalcogen vacancy in the upper face (the sheet changes)"], "method": "Plane-wave PAW DFT in our DFT code, with a smooth cutoff about 330 eV, Gaussian smearing of 0.01 eV, a dipole correction and a search for lower electronic states at each minimum and top. Structures, and every value that names no other method, are from r²SCAN+rVV10 on Γ alone, at its own lattice constant. The values of HSE06+rVV10, rev-vdW-DF2, RPBE are single points at those structures, and not their own minima or saddles. HSE06's rVV10 has our DFT code's own fitted damping. RPBE has no dispersion. Each value under energies includes the change that r²SCAN+rVV10 gave on a Γ-centred 3×3 k-mesh. The periodic cell is neutral, with one guest, and the sheet free-standing, with no substrate, metal film or field. Energies are static, with no zero-point or thermal terms, and with collinear spin and no spin–orbit coupling.", "search": "The learned potential PET-MAD-S 1.6 proposed the structures: it dropped the atom on up to ten spots of each face (or of one, where they're alike) and put it at 16 random places in the sheet, all within 2.7 Å of the defect's middle, and relaxed 11 ways through, of which 3 had their minima relaxed in DFT. The minima and tops given here were then relaxed in r²SCAN+rVV10, with every atom free and the cell fixed, the tops by a climbing elastic band. The atom was also dropped into the widest channel in r²SCAN+rVV10 itself. The path is the lowest over all those hops, which may be joined through copies by symmetry. Hops that looked far lower than the highest weren't climbed. No path was tried on which the atom stays behind in place of one of the sheet's, so a lower route may exist.", "lab_check": "The barriers are unchecked, as we found no measured one for a metal's passage through a known opening. Against related measurements, mostly on supported sheets or bulk crystals, r²SCAN+rVV10 missed two of our marks. Taking a top under the free atom's energy plus 0.3 eV as passable, it gave 4 of 5 reported outcomes (3 of them inferred with DFT's help), but not the only one that was blocked, Au at bilayer silica. For K on graphene it gave a binding 46% (0.46 eV) stronger, and a height just over 7% lower, than those on graphite, against marks of 25% and 7%. It met our marks on 6 bond lengths in graphene's holes (1.2% off on average; 4 are EXAFS fits of N-doped carbon powders) and on adatoms' sites and magnetism (5 of 6 right, but not Co's site).", "known_errors": "The search can miss a lower path or minimum. A second one, with other random starts and twice the effort, moved 5 of 58 random cases' barriers by over 0.1 eV: one down by 0.4 eV (53%), and four up by 8 to 14%. Another learned potential led DFT to a barrier over 0.1 eV lower in 2 of 27 (by 4 to 5%), and to such a deeper minimum in 1 of 28 (by 7% of its binding). Cells about twice as large moved 10 barriers by 0.05 eV on average (1.5% of their mean, but 45% of the smallest), and their binding energies by up to 7%, though the cases that depend most on the k-mesh weren't among them. In 4 cases VASP, on the same structures, differed by up to 0.02 eV in the barrier (at most 8%) and up to 0.13 eV in the binding energy (29% of that one).", "definitions": "A minimum counts if the guest has pulled none of the sheet's atoms from its place and lies within 3.5 Å of the defect's axis, or else only where no other was found. A landing is the lowest such one that an atom dropped from that side relaxed into, which can lie within the sheet, or at which the proposed paths stopped at over 1.9 Å from the middle on that side, if the way from there has the same top. A barrier is the path's top over that landing, so it leaves out the energy to get away again afterwards. The binding energy is the free atom's and the empty sheet's, less that of the deepest minimum that counts, which needn't lie on the path. A height is over the sheet's middle plane, as that lies about the atom. The solid metal is hcp Hf.", "doubts": ["Some of these results are doubtful; see the notes after them."], "empty_sheet": {"cell": "Zr16S31", "unstrained_lattice_constant_A": 3.678, "faces_are_alike": false, "widest_straight_channel_radius_to_the_nuclei_A": 2.06, "cell_moment_muB": {"r²SCAN+rVV10": 0.0, "HSE06+rVV10": 0.0, "rev-vdW-DF2": 0.0, "RPBE": 0.0}, "highest_filled_and_lowest_empty_level_from_the_upper_vacuum_eV": {"r²SCAN+rVV10": [-5.3, -5.15], "HSE06+rVV10": [-5.33, -5.0]}, "about": "This is the lowest form that was found from starts near the plain cut. One whose atoms have hopped to other sites could be lower.", "largest_move_as_the_opening_relaxed_A": 0.44}, "free_atom_moment_muB": {"r²SCAN+rVV10": 2.0, "HSE06+rVV10": 2.0, "rev-vdW-DF2": 2.0, "RPBE": 2.0}, "outcome": "A trap lies on the path, out of which the atom has to climb about 1.2 eV in r²SCAN+rVV10, more than the barrier from above. In r²SCAN+rVV10 the cell's moment is 0 μB at the upper landing and 2 at the top, so the barrier assumes that the spin changes freely on the way.", "energies": {"barrier_from_above_eV": {"r²SCAN+rVV10": 1.3, "HSE06+rVV10": 1.35, "rev-vdW-DF2": 1.11, "RPBE": 1.06}, "barrier_from_below_eV": {"r²SCAN+rVV10": 1.99, "HSE06+rVV10": 2.11, "rev-vdW-DF2": 1.71, "RPBE": 1.67}, "binding_energy_eV": {"r²SCAN+rVV10": 5.82, "HSE06+rVV10": 5.91, "rev-vdW-DF2": 5.71, "RPBE": 5.03}, "top_over_the_free_atom_eV": {"r²SCAN+rVV10": -3.83, "HSE06+rVV10": -3.8, "rev-vdW-DF2": -4.0, "RPBE": -3.36}, "deepest_minimum_over_the_solid_metal_eV": {"r²SCAN+rVV10": 0.86}, "top_over_the_solid_metal_eV": {"r²SCAN+rVV10": 2.86}, "deepest_minimum_over_an_adatom_on_the_perfect_sheet_eV": {"r²SCAN+rVV10": -0.3, "HSE06+rVV10": -0.52, "rev-vdW-DF2": -0.1, "RPBE": -0.06}, "top_over_an_adatom_on_the_perfect_sheet_eV": {"r²SCAN+rVV10": 1.69, "HSE06+rVV10": 1.59, "rev-vdW-DF2": 1.61, "RPBE": 1.61}}, "agreement": {"barrier_from_above": "The 4 functionals span 0.29 eV (22% of r²SCAN+rVV10's value), and agree on the sign.", "binding_energy": "The 4 functionals span 0.88 eV (15% of r²SCAN+rVV10's value), and agree on the sign.", "top_over_the_free_atom": "The 4 functionals span 0.64 eV (17% of r²SCAN+rVV10's value), and agree on the sign."}, "landing_from_above": {"height_A": 2.26, "nearest_neighbours_A": {"S": [2.41, 2.41], "Zr": [3.01, 3.01, 3.45]}, "guest_hirshfeld_moment_muB": 0.0, "guest_bader_charge_e": 0.94, "largest_move_of_a_sheet_atom_A": 0.51, "cell_moment_muB": {"r²SCAN+rVV10": 0.0, "HSE06+rVV10": 0.0, "rev-vdW-DF2": 0.0, "RPBE": 0.0}, "highest_filled_and_lowest_empty_level_from_the_upper_vacuum_eV": {"r²SCAN+rVV10": [-5.03, -4.66], "HSE06+rVV10": [-5.11, -4.51]}}, "landing_from_below": {"height_A": -2.17, "nearest_neighbours_A": {"S": [2.39, 2.39, 2.39], "Zr": [3.06, 3.07, 3.07]}, "guest_hirshfeld_moment_muB": 0.0, "guest_bader_charge_e": 1.23, "largest_move_of_a_sheet_atom_A": 0.3, "cell_moment_muB": {"r²SCAN+rVV10": 0.0, "HSE06+rVV10": 0.0, "rev-vdW-DF2": 0.0, "RPBE": 0.0}, "highest_filled_and_lowest_empty_level_from_the_upper_vacuum_eV": {"r²SCAN+rVV10": [-5.68, -5.26], "HSE06+rVV10": [-5.82, -5.13]}}, "top_of_the_path": {"height_A": 0.84, "nearest_neighbours_A": {"S": [2.42, 2.42, 2.64, 2.69], "Zr": [3.01, 3.13, 3.24]}, "guest_hirshfeld_moment_muB": 0.0, "guest_bader_charge_e": 1.68, "sheet_bonds_opened": ["S–Zr from 2.52 to 4.12 Å", "S–Zr from 2.54 to 3.61 Å"], "largest_move_of_a_sheet_atom_A": 1.39, "cell_moment_muB": {"r²SCAN+rVV10": 2.0, "HSE06+rVV10": 2.0, "rev-vdW-DF2": 2.0, "RPBE": 2.0}, "about_the_moments": "On the finer k-mesh r²SCAN+rVV10 gives the cell 1.56 μB, so these moments, and the splitting of any levels, come partly from the coarser one.", "highest_filled_and_lowest_empty_level_from_the_upper_vacuum_eV": {"r²SCAN+rVV10": [-5.1, -4.9], "HSE06+rVV10": [-5.17, -4.75]}, "energy_of_bending_the_sheet_alone_eV": 3.93}, "lower_minimum_with_an_atom_of_the_sheet_out_of_its_place": {"under_the_deepest_that_counts_eV": 0.71, "height_A": 0.12, "from_the_axis_A": 2.32, "nearest_neighbours_A": {"S": [2.46, 2.49, 2.52, 2.53, 2.64], "Zr": [3.06, 3.35, 3.41, 3.54]}, "sheet_bonds_opened": ["S–Zr from 2.54 to 5.35 Å", "S–Zr from 2.54 to 4.35 Å", "S–Zr from 2.38 to 4.01 Å", "S–Zr from 2.61 to 4.52 Å"], "sheet_bonds_made": ["S–Zr from 4.64 to 2.63 Å", "S–Zr from 4.32 to 2.41 Å"]}, "lower_minimum_away_from_the_opening": {"under_the_deepest_that_counts_eV": 0.4, "height_A": -2.45, "from_the_axis_A": 3.68, "nearest_neighbours_A": {"S": [2.38, 2.39, 2.39], "Zr": [3.08, 3.13, 3.13]}, "sheet_bonds_opened": ["S–Zr from 2.61 to 4.56 Å"], "sheet_bonds_made": ["S–Zr from 4.64 to 2.59 Å"]}, "path": {"about": "From above to below, in r²SCAN+rVV10, without the finer mesh. Energies count from the landing from above, and the images' include the smearing's entropy.", "steps": [{"minimum_eV": 0.0, "height_A": 2.26, "nearest_neighbours_A": {"S": [2.41, 2.41], "Zr": [3.01, 3.01, 3.45]}}, {"hop": "climbed", "top_eV": 0.14, "images_height_A": [2.26, 2.22, 2.16, 2.16, 2.19], "images_eV": [0.0, 0.06, 0.14, 0.12, 0.08], "images_cell_moment_muB": [0, 0, 0, 0, 0]}, {"minimum_eV": 0.08, "height_A": 2.19, "nearest_neighbours_A": {"S": [2.4, 2.51, 2.57], "Zr": [2.86, 3.2, 3.61]}}, {"hop": "climbed", "top_eV": 0.97, "images_height_A": [2.19, 1.43, 0.84, 1.25, 0.59, -0.47, -0.91, -0.48, -0.52], "images_eV": [0.08, -0.22, 0.97, 0.83, 0.77, 0.15, 0.23, 0.1, 0.09], "images_cell_moment_muB": [0.0, 2.0, 2.0, 2.0, 2.0, 2.0, 2.0, 2.0, 2.0], "its_dips_relaxed": [{"minimum_eV": -0.22, "height_A": 1.44, "nearest_neighbours_A": {"S": [2.4, 2.51, 2.63, 2.7], "Zr": [3.01, 3.17, 3.22]}}, {"minimum_eV": 0.0, "height_A": -1.28, "nearest_neighbours_A": {"S": [2.38, 2.39, 2.41, 2.47], "Zr": [2.96, 3.28, 3.54, 3.69]}}]}, {"minimum_eV": 0.09, "height_A": -0.52, "nearest_neighbours_A": {"S": [2.42, 2.46, 2.51, 2.52, 2.64], "Zr": [3.06, 3.38, 3.39]}}, {"hop": "climbed", "top_eV": 0.47, "images_height_A": [-0.52, -0.45, -0.9, -1.41, -1.5], "images_eV": [0.09, 0.18, 0.47, 0.03, -0.22], "images_cell_moment_muB": [2.0, 2.0, 2.0, 2.0, 2.0]}, {"minimum_eV": -0.22, "height_A": -1.5, "nearest_neighbours_A": {"S": [2.4, 2.52, 2.63, 2.69], "Zr": [3.01, 3.17, 3.22]}}, {"hop": "climbed", "top_eV": 0.96, "images_height_A": [-1.5, -1.4, -1.44, -1.45, -1.57, -1.93, -2.03, -2.17], "images_eV": [-0.22, 0.1, 0.61, 0.96, 0.94, 0.45, -0.24, -0.76], "images_cell_moment_muB": [2.0, 0.0, 2.0, 2.0, 2.0, 0.0, 0.0, 0.0]}, {"minimum_eV": -0.76, "height_A": -2.17, "nearest_neighbours_A": {"S": [2.39, 2.39, 2.39], "Zr": [3.06, 3.07, 3.07]}}], "crosses_this_far_from_the_axis_A": 1.7, "higher_paths_tops_eV": [1.13, 1.61]}, "structures": {"about": "Cartesian positions in Å, from r²SCAN+rVV10, of the guest and of 24 of the sheet's atoms about its way.", "cell": [[14.714, 0.0, 0.0], [-7.357, 12.742, 0.0], [0.0, 0.0, 17.0]], "empty": ["Zr -2.12 1.22 -0.30", "S -1.79 -1.03 -1.42", "S -1.84 3.08 1.37", "S -3.85 2.22 -1.59", "Zr 1.88 -5.37 0.07", "Zr 0.00 -2.44 -0.30", "S 1.75 -3.13 1.37", "S 0.00 -4.44 -1.59", "Zr 2.12 1.22 -0.30", "S 3.59 0.05 1.37", "S 1.79 -1.03 -1.42", "Zr 0.00 4.25 0.01", "S 1.84 3.08 1.37", "S 0.00 2.06 -1.42", "Zr 3.68 -2.12 0.01", "S 3.68 -4.26 -1.41", "Zr 5.59 1.06 0.07", "S 5.53 -1.05 -1.41", "S 3.85 2.22 -1.59", "S -3.59 0.05 1.37", "Zr -1.88 -5.37 0.07", "Zr -3.68 -2.12 0.01", "S -1.75 -3.13 1.37", "S -3.68 -4.26 -1.41"], "landing_from_above": ["Hf 1.32 -0.76 1.94", "Zr -2.02 1.17 -0.25", "S -1.87 -1.01 -1.56", "S -1.79 3.06 1.41", "S -3.82 2.21 -1.44", "Zr 1.82 -5.28 0.07", "Zr 0.08 -2.12 -0.43", "S 1.79 -3.07 1.43", "S 0.03 -4.42 -1.48", "Zr 1.88 0.99 -0.44", "S 3.55 -0.02 1.43", "S 1.93 -1.11 -1.90", "Zr 0.02 4.24 0.00", "S 1.77 2.95 1.33", "S -0.06 2.12 -1.56", "Zr 3.64 -2.10 -0.23", "S 3.67 -4.34 -1.45", "Zr 5.48 1.06 0.08", "S 5.60 -1.01 -1.45", "S 3.85 2.18 -1.48", "S -3.54 0.02 1.41", "Zr -1.81 -5.30 0.09", "Zr -3.66 -2.14 0.00", "S -1.67 -3.01 1.33", "S -3.65 -4.27 -1.40"], "landing_from_below": ["Hf 0.00 0.00 -2.29", "Zr -1.95 1.13 -0.20", "S -1.98 -1.14 -1.61", "S -1.84 3.09 1.42", "S -3.73 2.15 -1.53", "Zr 1.87 -5.31 0.05", "Zr 0.00 -2.25 -0.20", "S 1.76 -3.14 1.42", "S 0.00 -4.31 -1.53", "Zr 1.95 1.12 -0.20", "S 3.60 0.05 1.42", "S 1.99 -1.15 -1.61", "Zr 0.00 4.24 0.00", "S 1.84 3.09 1.42", "S 0.00 2.29 -1.61", "Zr 3.67 -2.12 0.00", "S 3.69 -4.28 -1.41", "Zr 5.53 1.04 0.05", "S 5.56 -1.05 -1.41", "S 3.73 2.15 -1.53", "S -3.59 0.05 1.42", "Zr -1.87 -5.31 0.05", "Zr -3.67 -2.12 0.00", "S -1.76 -3.14 1.42", "S -3.69 -4.28 -1.41"], "top_of_the_path": ["Hf 0.99 -1.29 0.84", "Zr -2.24 1.10 -0.26", "S -2.36 -0.77 -2.07", "S -1.97 3.03 1.48", "S -3.91 2.25 -1.52", "Zr 1.91 -5.34 -0.10", "Zr -0.47 -2.28 -1.59", "S 2.01 -3.38 1.50", "S 0.04 -4.66 -1.87", "Zr 2.31 1.65 0.49", "S 3.40 -0.29 1.53", "S 1.79 -1.35 -1.45", "Zr -0.04 4.27 0.35", "S 1.91 3.58 1.90", "S 0.17 1.46 -0.55", "Zr 3.81 -2.28 -0.08", "S 3.75 -4.37 -1.54", "Zr 5.57 1.03 0.13", "S 5.56 -1.02 -1.41", "S 3.79 2.28 -1.30", "S -3.65 -0.07 1.37", "Zr -1.74 -5.26 -0.08", "Zr -3.79 -2.06 -0.25", "S -1.30 -2.60 0.76", "S -3.63 -4.25 -1.54"]}, "notes_on_the_results": {"doubts": ["The finer k-mesh moved r²SCAN+rVV10's barrier from 0.97 to 1.30 eV, so it probably depends on the cell's size too."]}, "run_times": ["relaxation with r²SCAN+rVV10 in our DFT code (3 atoms): 7 s on 8 vCPUs (AMD EPYC).", "starting structures, relaxed by the learned potential PET-MAD-S 1.6 (47 atoms): 32 s on 4 vCPUs (AMD EPYC).", "r²SCAN+rVV10 relaxations in our DFT code, with searches for lower electronic states, 42 runs (47 to 48 atoms): 45 to 686 s each on 16 vCPUs (AMD EPYC, Intel Xeon).", "a search for resting places and paths, by the learned potential PET-MAD-S 1.6 (48 atoms): 689 s on 8 vCPUs (Intel Xeon).", "r²SCAN+rVV10 climbing elastic band in our DFT code, with a search for lower electronic states at its top, 13 runs (48 atoms): 165 to 3,359 s each on 16 vCPUs (AMD EPYC, Intel Xeon).", "single points in our DFT code, with searches for lower electronic states, by r²SCAN+rVV10, rev-vdW-DF2, RPBE, 5 runs (1 to 48 atoms): 61 to 951 s each on 16 vCPUs (AMD EPYC, Intel Xeon).", "HSE06+rVV10 single point in our DFT code, started from r²SCAN+rVV10's, with searches for lower electronic states, 3 runs (48 atoms): 27 to 48 s each on one H100.", "single points in our DFT code, with searches for lower electronic states, by r²SCAN+rVV10 (47 atoms): 107 s on 16 vCPUs (Intel Xeon).", "HSE06+rVV10 single point in our DFT code, started from r²SCAN+rVV10's, with searches for lower electronic states, 2 runs (1 to 47 atoms): 17 to 36 s each on one H200.", "r²SCAN+rVV10 relaxation of the solid metal in our DFT code (2 atoms): 21 s on 8 vCPUs (AMD EPYC)."]}